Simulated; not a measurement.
{"material": "amorphous Ga₉₅Zn₅ oxide", "family": "amorphous oxide semiconductors", "design": {"base": "Ga", "second": "Zn", "second_percent": 5, "third": null, "third_percent": 0, "fourth": null, "fourth_percent": 0}, "nominal_atomic_percent": {"Ga": 38.38, "O": 59.6, "Zn": 2.02}, "method": "The learned potential PET-MAD-S 1.6 cooled 6 melts of about 99 atoms (starting temperature 2600 to 3200 K) at 58 to 71 K/ps, with its pressure corrected to DFT's, to 45% of their starting temperature, and then to 300 K in a few ps. r²SCAN+rVV10 then relaxed each glass's atoms and volume at 0 K. Springs kept the hot anions from pairing. So fast a quench leaves more disorder than a real glass has, and the composition may really crystallise or unmix. VASP then calculated the cells in r²SCAN+rVV10 at one k-point, without spin. A cell counts as relaxed if no force is over 0.15 eV/Å. A learned potential proposes how the ions follow a strain or a field, and directions in which it slides are pinned. That can leave one cell's modulus a fifth too high. The moduli are Voigt's averages, an upper bound. Neighbours are counted within 1.32 times the cation's usual distance to its three nearest anions, and their means are over the cations. The mean bond length averages each kind of bond's median. The formation energy is from the elements' crystals and molecules, whose runs had their own cutoff and k-meshes, with no correction. The electrons' responses are plain r²SCAN's. The spectrum is of independent electrons on a finer mesh, with the empty bands raised by HSE06's shift. Tauc's line is fitted where α is 30,000 to 200,000 per cm, and no gap is given where it ends well below the cells' lowest transitions. The index is at 633 nm, from ε∞ in a finite field, with that spectrum's dispersion.", "check_against_measurements": {"summary": "Against measurements on dense films and bulk glasses of oxides and oxynitrides, this method's mean error, and its root-mean-square error in a change, were: density 1% low and 5% (45 cases); Young's modulus 18% low and 21% (29 cases); index 1% high and 3% (34 cases); dielectric constant κ 3% low and 37% (76 cases); Tauc gap 13% low and 23% (31 cases, and 1 with no value). Over amorphous materials of all sorts, they were 1% high and 2% for 50 bond lengths, and 1% high and 13% for 53 coordination numbers. No formation energy or thermal conductivity was compared.", "properties": {"density": {"bar": "met", "least_change_taken_as_resolved": "12%"}, "Young's modulus": {"bar": "missed, with an error in a change of 21% (23% among films), against a bar of 11% and 64% for predicting no change", "least_change_taken_as_resolved": "26%"}, "refractive index": {"bar": "missed, with an error in a change of 4.1% among films, against a bar of 3.5% and 19% for predicting no change", "least_change_taken_as_resolved": "7%"}, "dielectric constant κ": {"bar": "missed, with an error in a change of 37% (45% among films), against a bar of 15% and 90% for predicting no change", "least_change_taken_as_resolved": "57%"}, "mean bond length": {"bar": "missed, with an error in a change of 2.7% among films, against a bar of 2% and 22% for predicting no change", "least_change_taken_as_resolved": "4%"}, "mean coordination number": {"bar": "missed, with an error in a change of 13% (15% among films), against a bar of 10% and 69% for predicting no change", "least_change_taken_as_resolved": "17%"}}}, "density_g_per_cm3": {"mean": 5.317, "standard_error": 0.038, "cells": 6}, "youngs_modulus_gpa": {"mean": 115.858, "standard_error": 2.977, "cells": 6}, "refractive_index": {"mean": 1.897, "standard_error": 0.006, "cells": 4}, "static_dielectric_constant": {"mean": 11.508, "standard_error": 0.23, "cells": 4}, "mean_coordination": {"mean": 4.621, "standard_error": 0.033, "cells": 6}, "mean_bond_length_angstrom": {"mean": 1.901, "standard_error": 0.003, "cells": 6}, "formation_energy_ev_per_atom": {"mean": -1.989, "standard_error": 0.003, "cells": 6}, "reuss_lower_bound_on_youngs_modulus_gpa": 100.573, "neighbours": {"Ga": {"O": {"number": 4.61, "median_distance_angstrom": 1.894}}, "O": {"Ga": {"number": 2.969, "median_distance_angstrom": 1.894}, "Zn": {"number": 0.164, "median_distance_angstrom": 2.014}}, "Zn": {"O": {"number": 4.833, "median_distance_angstrom": 2.014}}}, "notes_on_the_results": {"remarks": ["HSE06's highest filled and lowest empty levels at Γ, which may be a defect's, lie 3.48, 3.49, 3.33, 3.72 eV apart in the cells. It puts the six levels on each side of the gap 1.26 eV further apart, on average, than r²SCAN does.", "No Tauc gap is given, since the fitted line ends below the cells' lowest transitions.", "The cells' own indices are 1.897, 1.912, 1.897, 1.880, and those cells' mean density is 5.284 g/cm³."]}, "run_times": ["melt and quench on the learned potential PET-MAD-S 1.6 (with VASP's single points, to correct its pressure), 6 runs (99 atoms): 1,808 to 3,902 s each on 16 vCPUs (AMD EPYC, Intel Xeon).", "r²SCAN+rVV10 relaxation in VASP, 6 runs (99 atoms): 481 to 2,089 s each on 16 vCPUs (AMD EPYC, Intel Xeon).", "r²SCAN response to a field in VASP, 4 runs (99 atoms): 1,205 to 2,796 s each on 16 vCPUs (AMD EPYC, Intel Xeon).", "r²SCAN+rVV10 force constants in VASP, 4 runs (99 atoms): 1,207 to 1,872 s each on 16 vCPUs (AMD EPYC).", "r²SCAN+rVV10 elastic constants in VASP, 6 runs (99 atoms): 1,527 to 2,841 s each on 16 vCPUs (AMD EPYC, Intel Xeon).", "HSE06 levels in VASP, 4 runs (99 atoms): 329 to 570 s each on 16 vCPUs (AMD EPYC).", "r²SCAN optical spectrum in VASP, 4 runs (99 atoms): 1,132 to 3,343 s each on 16 vCPUs (AMD EPYC, Intel Xeon)."]}